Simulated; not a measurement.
{"fragment": "MoO2(NH3)Br", "formula": "MoH3NO2Br", "face": "β-Mo₂N(001)", "about": "Part of a network of reactions for the thermal atomic layer deposition of Mo2N on itself. The slab was cut from the crystal at rev-vdW-DF2's lattice (a = 4.244, c = 7.987 Å), and is 10.3 Å thick, with its lowest 67% of atoms held and Mo and N outermost. In rev-vdW-DF2 it had the lowest surface energy of 12 endings with the film's own formula, of 8 low-index faces that aren't polar, each in its smallest cell. In rev-vdW-DF2's tests of this slab with Cl, CO and an adatom, a finer k-mesh than the energies' moved an energy of adsorption by up to 0.03 eV (1.3%), a wider cell (where the site was the same) by 0.01 eV (0.4%), and more held layers by 0.01 eV (0.6%), where the percentages are of those energies' mean size. In rev-vdW-DF2 3.5% of the bulk crystal's phonon modes are imaginary, down to 125i cm⁻¹, so it may distort, though this slab didn't. By that functional's static energies this ending would take up more N wherever the film is stable, so a lone fragment here binds to a face that would probably be partly covered. Vibrations are taken on a rigid slab, so by the reduced mass the stretch of a bond to one of its N, other than H's, can be a quarter or more too low. The film is taken to be this form of the crystal, though it may grow in another, or be amorphous.", "method": "Plane-wave PAW DFT. rev-vdW-DF2 made the structures and vibrations, from starts that learned potentials proposed, and r²SCAN+rVV10, optB88-vdW and RPBE are single points on those structures. optB88-vdW is close kin to rev-vdW-DF2, so their agreement shows little, and RPBE has no dispersion, so it binds large fragments too weakly. A star marks what is adsorbed. Each fragment is alone in its cell on a clean face, where a film that grows is crowded and rough. Energies are electronic, with no zero-point energy unless they say so. The slab is Mo72N36, with its lowest 72 atoms held, in a cell of 1.08 nm² by 27.5 Å, with a dipole correction. Its k-mesh is 2×2 shifted for structures and 3×3 shifted for energies, which are extrapolated from a Gaussian smearing of 0.2 eV. Each energy had a search for lower electronic states. rev-vdW-DF2's also tested for a magnet, and the other methods have spin only where it found one. Free molecules and solids were relaxed in rev-vdW-DF2 too, in cells and meshes of their own, and each method has one cutoff for them and the slab. Atoms count as bonded within 1.22 times the sum of their covalent radii plus 0.1 Å, and hollows of different stacking aren't told apart. Wavenumbers are with the slab held still, so by the reduced mass the stretch of a bond to one of its atoms is too low, by up to about half where that atom is much the lighter.", "search": "The learned potential PET-MAD relaxed 112 starts, which were made by docking it at random sites. It then tried 96 changes to the lowest. Another learned potential relaxed 144 more starts. DFT relaxed 5 of the proposed structures.", "known_errors": ["Against 9 binding energies of H, O and small molecules on Ru, Rh and Ir, derived from measurements, the mean absolute error was 0.33 eV (29% of the mean size) in rev-vdW-DF2, 0.49 (43%) in r²SCAN+rVV10, 0.33 (29%) in optB88-vdW and 0.29 (25%) in RPBE. In rev-vdW-DF2, all of them were too strong. RPBE's error is mostly that of NH₃ and two alkanes, which it binds too weakly or not at all. In rev-vdW-DF2, 7 differences between them of over 0.2 eV (0.61 on average) were 25% off, and 100% had the right sign. So rev-vdW-DF2 missed our pass mark (0.2 eV and 25%, with differences under 50% off and 85% right in sign). Trends between faces are barely tested. No measured case had a halogen, a precursor or a large ligand, or was on Mo or a compound.", "In all 26 whole reactions that were checked against tabulated enthalpies (of metal halides, carbonyls and RuO₄), all four methods put the way from the gaseous precursor to the film too far uphill, by a mean 1.6 to 1.9 eV a molecule (47% to 57% of the mean size). Their spread doesn't show this error, and how it's shared among the steps is unknown.", "A random 75 early fragments were searched again, about three times as hard and from another seed. In rev-vdW-DF2 that found a state over 0.1 eV lower (3% of a mean formation energy) in 6 of them, by at most 0.8 eV. The larger ones among them had had about 50 to 65 starts on PET-MAD, where later ones have 112."], "first_starts_that_became_something_else_on_PET-MAD": {"MoO2(NH3)* + Br*": 34, "MoO2Br* + NH3*": 4, "MoO2* + NH3* + Br*": 2, "MoO(NH3)Br* + O*": 1}, "formation_energy_eV": {"reaction": "Mo(solid) + HBr(g) + NH3(g) + 2 H2O(g) → MoO2(NH3)Br* + 2.5 H2(g)", "rev-vdW-DF2": -4.96, "r²SCAN+rVV10": -5.27, "optB88-vdW": -5.29, "RPBE": -3.35, "range": "1.94 eV, 41% of their mean size (0.33 eV without RPBE)", "signs": "agree"}, "in_rev-vdW-DF2": {"bonded": "Mo to 4 Mo; Br to 1 Mo; O to 1 Mo (×2)", "bonds_to_the_slab_Å": {"Mo1–Mo(s)": [2.73, 2.81, 2.93, 2.98], "Br2–Mo(s)": [2.65], "O7–Mo(s)": [2.0], "O8–Mo(s)": [1.99]}, "own_bonds_Å": {"Mo1–Br2": 2.68, "Mo1–N3": 2.3, "N3–H4": 1.02, "N3–H5": 1.03, "N3–H6": 1.03, "Mo1–O7": 1.86, "Mo1–O8": 1.84}, "bader_charge_e": -1.02, "bader_charges_e": {"Mo1": 1.38, "Br2": -0.55, "N3": -1.07, "H4": 0.39, "H5": 0.39, "H6": 0.37, "O7": -0.98, "O8": -0.94}, "work_function_eV": {"clean": 4.15, "with_it": 3.69}, "d_band_centre_of_the_bonded_atoms_when_clean_eV": -0.3, "largest_move_of_a_slab_atom_Å": 0.15, "wavenumbers_cm-1": "56 75 91 112 118 132 151 171 211 239 318 350 421 455 573 600 666 691 1178 1573 1579 3304 3410 3432", "poses_and_their_eV_above_it_on_the_structures_mesh": [["Mo to 4 Mo; Br to 1 Mo; O to 1 Mo (×2)", 0.0], ["Mo to 4 Mo; Br to 1 Mo; O to 1 Mo (×2)", 0.03], ["Mo to 4 Mo; Br to 1 Mo; O to 1 Mo (×2)", 0.2]], "structure_Å": "Mo1 0.00 0.00 1.78; Br2 -1.71 1.97 2.41; N3 1.39 1.32 3.05; H4 1.25 2.33 2.92; H5 2.36 1.10 2.81; H6 1.26 1.12 4.05; O7 1.43 -1.18 1.85; O8 -1.38 -1.21 1.74; Mo(s) 1.44 1.58 -0.30; Mo(s) -1.47 -1.29 -0.24; Mo(s) 1.47 -1.26 -0.15; Mo(s) -1.39 1.65 -0.20"}, "run_times": ["a search for a fragment's poses with the learned potential PET-MAD (116 atoms): 1,673 s on 16 vCPUs (Intel Xeon).", "relaxations with a learned potential, and not DFT (116 atoms): 35 s on one shared H100.", "rev-vdW-DF2 relaxation of a slab, 6 runs (108 to 116 atoms): 56 to 770 s each on 16 vCPUs (AMD EPYC, Intel Xeon).", "rev-vdW-DF2 single point on a slab, with a search for lower electronic states, 3 runs (108 to 116 atoms): 31 to 1,487 s each on 16 vCPUs (AMD EPYC, Intel Xeon).", "r²SCAN+rVV10 single point on a slab, with a search for lower electronic states, 2 runs (108 to 116 atoms): 227 to 315 s each on 16 vCPUs (AMD EPYC).", "optB88-vdW single point on a slab, with a search for lower electronic states, 2 runs (108 to 116 atoms): 95 to 296 s each on 16 vCPUs (Intel Xeon).", "RPBE single point on a slab, with a search for lower electronic states, 2 runs (108 to 116 atoms): 80 to 122 s each on 16 vCPUs (Intel Xeon).", "rev-vdW-DF2 force constants of an adsorbate by finite differences in the DFT code, 2 runs (116 atoms): 607 to 1,297 s each on 16 vCPUs (AMD EPYC, Intel Xeon)."]}